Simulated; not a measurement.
{"material": "amorphous SiO₂/largely crystalline HfO₂ with an oxide layer of 75% Ga and 25% La", "family": "dipole layers between amorphous silica and largely crystalline hafnia", "design": {"dopant": "Ga", "codopant": "La", "share": 25}, "added_cations_1e14_per_cm2": {"Ga": 5.44, "La": 1.81}, "method": "Learned potentials made this structure. NEP89 quenched the two films, and PET-MAD relaxed them, and then, with every mass set to 25 u, melted the middle of the stack at 5000 K, held it at 3200 K for 4.5 ps, cooled it to 1400 K in 9 ps and then to 100 K, and relaxed it. r²SCAN at 500 eV (PAW, Γ point, dipole correction) then relaxed it for up to 12 steps, towards 0.12 eV/Å. Atoms tagged 0 stayed where the potentials put them, and those tagged 2 moved as one body. The undoped stacks' and crystalline oxides' values were calculated beforehand in the DFT code, with the same PAW files. A threshold shift is the vacuum step of a blank, which is the same stack with a layer of HfO₂, less this stack's.", "check_against_measurements": "This method missed its check: for six elements, differences between mean shifts were 0.32 V off, where 0.25 was allowed and predicting no change gives 0.44. That supports a large change's direction, and not its size. The other quantities are unchecked. No measured shift was compared for Ga.", "limits": "There is no silicon channel, gate metal or fixed charge, and the layer was put at the interface by hand. The potentials have no explicit long-range electrostatics. PET-MAD's energies favour large dipoles more than r²SCAN's do, so it probably exaggerates differences between layers. The slab's free faces can set its gap. The melt's height is fixed by an assumed volume for each oxide, which the added thickness mostly repeats.", "note": "This is one small glass. Its step scatters from glass to glass by 0.6 to 1.2 V, depending on the layer, so only the mean of many is a prediction. A state's shares are as the DFT code divides it among the atoms, and another division would give other shares.", "zero_of_the_shifts": "The blank only adds HfO₂ to HfO₂, which should shift nothing, yet its vacuum step lies 0.26 ± 0.05 V from that of the stack with no layer, for an unknown cause. So the zero of these shifts is unsure by about that much, and those from the blank were mostly more negative than the measured ones. This layer's mean shift is negative from the blank and positive from the stack with no layer, so the calculation doesn't show which way it moves a threshold.", "threshold_shift_of_all_cells_V": {"mean": -0.151, "standard_error": 0.07, "cells": 128, "mean_from_the_stack_with_no_layer": 0.114}, "r2SCAN": {"vacuum_step_hafnia_less_silica_eV": -2.294, "slab_gap_eV": 3.426, "highest_filled_state_shares": {"Si": 0.03, "O": 0.95, "Hf": 0.0, "Ga": 0.01, "La": 0.01}, "lowest_empty_state_shares": {"Si": 0.0, "O": 0.45, "Hf": 0.34, "Ga": 0.19, "La": 0.01}, "threshold_shift_V": 1.332, "largest_force_left_eV_per_angstrom": 0.09, "dopants": {"Ga": {"effective_coordination_number": 3.91, "oxygen_bond_angstrom": 1.849, "share_of_its_oxygens_on_Si": 0.33, "share_of_its_oxygens_on_Hf": 0.57}, "La": {"effective_coordination_number": 5.48, "oxygen_bond_angstrom": 2.407, "share_of_its_oxygens_on_Si": 0.6, "share_of_its_oxygens_on_Hf": 0.2}}, "Si_O_Si_bridges": 43, "oxygens_on_one_Si": 10, "O_O_bonds": 0}, "structure_from_the_learned_potentials": {"cell_angstrom": [10.5, 10.5, 29.0], "elements": "Si O Si O O Si Si O Si O O O O Si O Si O O O O Si O Si O O Si Si Si O O O O Si O O Si O O O Si O O O Si O Si O O O O O O O Si Si O O O O O O O Si Si Si O Si O O Si O O Hf Hf Hf Hf Hf O O O Hf Hf O Hf Hf O O O O O O Hf O O O O O O Hf Hf O Hf O O O O O O Hf O O O Hf O Hf O Hf Hf O O O O O Hf O Hf O O O O O Hf Hf O Hf Hf O O O O O O O O O O Ga La O O O O Ga O O La O O Ga Ga Ga O Ga O", "tags": "11110010100100000000010111100001010100101010001010110011000111111111001122212222211122112112121211111212111212122212112122121212122112212111212211111111111111111111", "positions_angstrom": [[7.781, 5.05, 9.078], [5.737, 2.252, 11.703], [1.335, 1.896, 11.726], [0.731, 1.074, 12.986], [0.617, 8.298, 5.862], [5.634, 7.336, 8.542], [6.89, 3.436, 11.782], [6.863, 6.361, 8.992], [10.211, 0.286, 13.934], [8.092, 10.269, 7.938], [0.619, 5.64, 5.997], [4.98, 8.088, 9.86], [3.835, 1.949, 5.371], [0.667, 4.243, 6.827], [4.625, 6.351, 7.716], [8.202, 0.136, 6.343], [4.425, 3.103, 7.613], [7.179, 9.641, 5.531], [0.771, 4.534, 8.426], [8.822, 2.155, 8.572], [4.677, 1.736, 8.451], [7.252, 4.166, 10.355], [8.435, 2.931, 7.205], [2.697, 9.606, 9.511], [8.71, 7.81, 11.66], [2.087, 6.769, 11.824], [4.314, 1.528, 11.316], [1.352, 7.004, 6.457], [7.817, 1.752, 6.22], [5.42, 7.312, 5.37], [9.778, 3.491, 6.505], [0.192, 9.256, 10.452], [3.579, 0.453, 6.014], [8.332, 2.962, 12.405], [2.006, 3.444, 6.395], [3.824, 9.09, 10.516], [9.753, 10.49, 5.863], [1.272, 7.04, 8.091], [3.098, 8.091, 11.56], [5.799, 8.831, 5.936], [4.491, 10.375, 11.292], [2.869, 7.014, 5.909], [2.947, 1.979, 12.092], [7.788, 0.97, 8.986], [6.238, 1.427, 8.775], [0.658, 9.84, 6.359], [9.39, 5.386, 12.511], [2.009, 0.063, 5.804], [9.291, 5.727, 9.205], [0.725, 9.852, 7.968], [8.055, 0.34, 10.436], [6.066, 0.179, 15.743], [3.978, 0.544, 7.592], [3.627, 3.347, 6.217], [0.689, 7.94, 14.509], [1.155, 1.136, 10.272], [5.976, 8.555, 7.529], [4.214, 4.76, 5.618], [7.401, 4.099, 7.728], [1.315, 7.329, 13.144], [0.589, 9.57, 14.583], [3.925, 1.975, 9.822], [8.801, 6.84, 12.941], [0.454, 5.974, 9.131], [9.718, 3.807, 12.774], [3.149, 5.655, 12.209], [1.149, 10.132, 9.534], [9.62, 7.456, 14.294], [4.566, 9.791, 5.453], [4.319, 6.324, 6.113], [0.457, 3.29, 11.805], [1.096, 6.342, 10.579], [6.827, 4.309, 22.098], [9.414, 2.556, 23.197], [4.164, 9.558, 23.19], [2.546, 4.316, 18.387], [9.417, 9.556, 23.194], [8.268, 0.81, 23.622], [5.418, 6.057, 21.614], [2.696, 6.058, 21.809], [1.58, 4.309, 22.101], [5.044, 6.102, 19.498], [4.087, 0.641, 19.283], [10.412, 2.574, 19.385], [9.414, 6.055, 23.196], [5.458, 4.312, 23.573], [9.3, 7.82, 19.869], [1.293, 4.25, 19.984], [0.208, 7.811, 23.563], [6.24, 5.813, 17.903], [7.592, 3.938, 15.908], [1.581, 7.809, 22.093], [3.946, 2.753, 17.825], [8.266, 4.309, 23.625], [5.142, 8.735, 14.088], [0.207, 4.304, 23.571], [1.184, 5.831, 17.978], [1.285, 0.838, 19.875], [2.342, 7.576, 17.698], [2.501, 0.892, 18.089], [3.99, 4.321, 19.841], [6.83, 7.804, 22.095], [6.582, 2.258, 17.925], [2.694, 2.561, 21.813], [6.478, 0.932, 20.09], [9.246, 4.235, 19.666], [4.008, 7.911, 19.386], [0.169, 2.551, 21.615], [5.223, 2.614, 19.547], [7.948, 6.055, 21.803], [6.53, 7.716, 19.912], [5.415, 2.567, 21.614], [6.831, 0.809, 22.095], [2.693, 9.56, 21.802], [0.049, 9.463, 19.376], [5.457, 0.81, 23.562], [5.185, 1.83, 16.346], [5.236, 9.468, 19.584], [8.268, 7.802, 23.622], [6.569, 4.192, 19.839], [7.943, 2.561, 21.808], [3.017, 7.813, 23.62], [9.266, 2.898, 17.535], [4.164, 2.56, 23.199], [1.299, 7.736, 19.744], [1.578, 0.809, 22.095], [9.352, 9.221, 17.767], [3.017, 0.807, 23.621], [8.881, 6.085, 17.991], [0.166, 9.56, 21.609], [5.458, 7.809, 23.566], [7.943, 7.93, 18.242], [7.849, 4.358, 18.086], [3.017, 4.312, 23.63], [4.166, 6.059, 23.199], [10.343, 6.068, 19.512], [5.416, 9.555, 21.606], [1.665, 9.576, 17.963], [9.397, 1.039, 15.142], [1.391, 2.602, 17.925], [0.173, 6.054, 21.616], [9.281, 0.841, 19.391], [0.208, 0.804, 23.569], [7.94, 9.556, 21.813], [7.019, 7.78, 16.434], [5.135, 5.774, 15.048], [4.496, 9.586, 15.536], [7.522, 9.113, 14.665], [5.15, 2.915, 14.841], [1.481, 7.537, 15.863], [7.317, 6.926, 13.582], [3.525, 0.545, 16.294], [7.644, 0.789, 18.624], [4.17, 8.226, 16.747], [6.296, 4.54, 12.816], [5.071, 6.743, 12.803], [9.024, 10.158, 13.012], [6.733, 9.724, 18.266], [6.246, 4.36, 14.671], [5.423, 6.814, 16.472], [9.086, 9.549, 11.23], [3.688, 5.922, 17.826], [9.162, 2.81, 15.655], [10.07, 3.632, 14.337]]}, "structure_after_r2SCAN": {"cell_angstrom": [10.5, 10.5, 29.0], "elements": "Si O Si O O Si Si O Si O O O O Si O Si O O O O Si O Si O O Si Si Si O O O O Si O O Si O O O Si O O O Si O Si O O O O O O O Si Si O O O O O O O Si Si Si O Si O O Si O O Hf Hf Hf Hf Hf O O O Hf Hf O Hf Hf O O O O O O Hf O O O O O O Hf Hf O Hf O O O O O O Hf O O O Hf O Hf O Hf Hf O O O O O Hf O Hf O O O O O Hf Hf O Hf Hf O O O O O O O O O O Ga La O O O O Ga O O La O O Ga Ga Ga O Ga O", "tags": "11110010100100000000010111100001010100101010001010110011000111111111001122212222211122112112121211111212111212122212112122121212122112212111212211111111111111111111", "positions_angstrom": [[7.76, 5.036, 9.054], [5.737, 2.06, 11.626], [1.306, 1.713, 11.734], [0.634, 0.79, 12.9], [0.617, 8.298, 5.862], [5.634, 7.336, 8.542], [6.893, 3.235, 11.659], [6.863, 6.361, 8.992], [10.098, -0.051, 13.793], [8.092, 10.269, 7.938], [0.619, 5.64, 5.997], [4.979, 8.015, 9.886], [3.835, 1.949, 5.371], [0.667, 4.243, 6.827], [4.625, 6.351, 7.716], [8.202, 0.136, 6.343], [4.425, 3.103, 7.613], [7.179, 9.641, 5.531], [0.771, 4.534, 8.426], [8.822, 2.155, 8.572], [4.677, 1.736, 8.451], [7.21, 4.118, 10.314], [8.435, 2.931, 7.205], [2.709, 9.526, 9.49], [8.834, 7.555, 11.322], [2.016, 6.614, 11.71], [4.274, 1.386, 11.303], [1.352, 7.004, 6.457], [7.817, 1.752, 6.22], [5.42, 7.312, 5.37], [9.778, 3.491, 6.505], [0.23, 9.191, 10.446], [3.579, 0.453, 6.014], [8.32, 2.703, 12.233], [2.006, 3.444, 6.395], [3.786, 8.976, 10.522], [9.753, 10.49, 5.863], [1.272, 7.04, 8.091], [3.04, 7.932, 11.506], [5.799, 8.831, 5.936], [4.458, 10.24, 11.316], [2.869, 7.014, 5.909], [2.913, 1.785, 12.121], [7.788, 0.97, 8.986], [6.238, 1.427, 8.775], [0.658, 9.84, 6.359], [9.284, 5.146, 12.355], [2.009, 0.063, 5.804], [9.256, 5.705, 9.108], [0.725, 9.852, 7.968], [8.062, 0.275, 10.409], [5.698, -0.316, 15.553], [3.978, 0.544, 7.592], [3.627, 3.347, 6.217], [0.514, 7.619, 14.364], [1.166, 1.068, 10.234], [5.976, 8.555, 7.529], [4.214, 4.76, 5.618], [7.401, 4.099, 7.728], [1.26, 7.084, 13.054], [0.471, 9.248, 14.488], [3.901, 1.894, 9.827], [8.734, 6.649, 12.635], [0.4, 5.972, 9.07], [9.638, 3.596, 12.702], [3.031, 5.422, 11.945], [1.166, 10.071, 9.517], [9.456, 7.183, 14.067], [4.566, 9.791, 5.453], [4.319, 6.324, 6.113], [0.462, 3.111, 11.864], [0.965, 6.3, 10.529], [6.228, 3.611, 21.784], [8.815, 1.858, 22.883], [3.564, 8.86, 22.875], [1.998, 3.642, 18.08], [8.817, 8.858, 22.88], [7.668, 0.111, 23.308], [4.818, 5.359, 21.3], [2.097, 5.36, 21.495], [0.981, 3.611, 21.787], [4.509, 5.376, 19.186], [3.53, -0.042, 18.964], [9.862, 1.908, 19.08], [8.814, 5.357, 22.882], [4.859, 3.614, 23.259], [8.768, 7.162, 19.569], [0.718, 3.57, 19.664], [-0.392, 7.113, 23.249], [5.762, 5.226, 17.597], [7.17, 3.36, 15.686], [0.981, 7.111, 21.779], [3.433, 2.114, 17.504], [7.667, 3.611, 23.311], [4.882, 8.163, 14.003], [-0.392, 3.606, 23.256], [0.678, 5.195, 17.7], [0.71, 0.175, 19.567], [1.898, 6.908, 17.556], [1.973, 0.218, 17.742], [3.404, 3.61, 19.555], [6.23, 7.106, 21.78], [6.064, 1.633, 17.648], [2.094, 1.863, 21.499], [5.897, 0.237, 19.774], [8.666, 3.571, 19.439], [3.42, 7.167, 19.224], [-0.43, 1.853, 21.301], [4.651, 1.92, 19.239], [7.349, 5.357, 21.489], [5.962, 7.03, 19.606], [4.815, 1.869, 21.299], [6.231, 0.111, 21.781], [2.094, 8.861, 21.487], [-0.489, 8.819, 19.061], [4.857, 0.112, 23.248], [4.694, 1.292, 16.029], [4.652, 8.742, 19.24], [7.668, 7.104, 23.308], [5.963, 3.545, 19.534], [7.343, 1.862, 21.494], [2.418, 7.114, 23.306], [8.797, 2.334, 17.298], [3.565, 1.862, 22.885], [0.748, 7.064, 19.477], [0.978, 0.11, 21.781], [8.832, 8.564, 17.449], [2.418, 0.109, 23.306], [8.383, 5.41, 17.714], [-0.434, 8.862, 21.295], [4.858, 7.111, 23.252], [7.433, 7.246, 17.976], [7.318, 3.712, 17.84], [2.417, 3.614, 23.316], [3.566, 5.361, 22.885], [9.804, 5.383, 19.207], [4.817, 8.856, 21.292], [1.17, 8.908, 17.732], [9.257, 0.682, 14.987], [0.87, 1.92, 17.623], [-0.427, 5.356, 21.302], [8.708, 0.179, 19.062], [-0.392, 0.106, 23.255], [7.34, 8.858, 21.498], [6.732, 7.15, 16.085], [4.786, 5.292, 14.74], [4.168, 8.995, 15.401], [7.332, 8.745, 14.543], [4.736, 2.397, 14.529], [1.206, 7.052, 15.697], [7.206, 6.858, 13.138], [3.092, -0.081, 16.006], [7.066, 0.11, 18.313], [3.893, 7.701, 16.728], [6.287, 4.27, 12.748], [4.983, 6.384, 12.516], [8.913, 9.804, 12.892], [6.21, 9.019, 17.984], [5.839, 3.832, 14.466], [5.084, 6.318, 16.154], [9.045, 9.364, 11.07], [3.182, 5.231, 17.556], [8.847, 2.415, 15.426], [9.832, 3.412, 14.294]]}, "run_times": ["melt and quench of 2 cells with the learned potential PET-MAD, 64 runs (164 atoms): 2,254 to 5,695 s each on 4 vCPUs (AMD EPYC, Intel Xeon).", "r²SCAN relaxation, 128 runs (164 atoms): 129 to 1,368 s each on 16 vCPUs (AMD EPYC, Intel Xeon).", "HSE06 single point, 4 runs (164 atoms): 398 to 776 s each on 16 vCPUs (AMD EPYC)."]}